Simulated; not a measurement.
{"formula": "PbBOF3", "space_group": "P2_1/c", "property": "relaxed structure and formation energy", "method": {"name": "r²SCAN+rVV10", "program": "dft", "known_error": "On layered crystals in our tests, it missed measured formation enthalpies by 0.08 eV per atom and volumes by 1.9% on average; but in 131 F-rich crystals, r²SCAN+rVV10, mostly without a U, made every volume smaller than the measured one, by 6% on average. Its competing phases and elements may have used any of our builds. Put on one zero, their energies agreed within 0.13 meV per atom in nine of ten, but about one magnetic run in fifty ended in another state."}, "notes": ["A learned potential took the relaxation's first steps, and DFT finished it. No distortion of lower symmetry was looked for, except any that an order of spins or orbitals brings, so the crystal may be unstable against one.", "The values with spin–orbit coupling rest on a further run, with no atom moved. All the others leave it out. In our tests on four compounds of Pb, formation energies lay 0.12 eV per atom below measured enthalpies on average without the coupling, and 0.03 below with it.", "The hull is built from a list of measured and predicted phases of these elements, in the same method. Most of those were relaxed by a learned potential and then loosely by DFT, which in a few left the potential's cell as it was.", "Without spin–orbit coupling, which lowers free atoms of Tl, Pb, Bi and Po, the cohesive energy is too high.", "A label such as F1 counts that element's sites, in the structure's order.", "The formation energy is relative to fcc Pb, α-rhombohedral B, O₂ molecules and F₂ molecules.", "Our list of phases has no other structure of this formula, so none was compared.", "The gap of a halide in r²SCAN+rVV10 is typically 25 to 35% too narrow, by our tests.", "With spin–orbit coupling a gap in r²SCAN+rVV10 is usually too narrow, so it needn't be nearer the real one than the gap without."], "values": {"formation_energy_eV_per_atom": -2.759, "energy_above_hull_meV_per_atom": 0, "cohesive_energy_eV_per_atom": 5.24, "band_gap_eV": 5.34, "gap_is_direct": false, "least_direct_gap_eV": 5.63, "density_g_per_cm3": 6.91, "volume_Å3_per_atom": 11.65, "magnetic_order": "none", "formation_energy_with_spin_orbit_eV_per_atom": -2.695, "band_gap_with_spin_orbit_eV": 4.85, "least_direct_gap_with_spin_orbit_eV": 5.1, "dimensions_of_bonding": 3, "is_polar": false, "nearest_neighbours_Å": {"B–O": 1.43, "B–F": 1.44, "Pb–F": 2.39}, "neighbours": {"Pb": "8 F at 2.39 to 2.89 Å and 1 O at 2.60 Å [1 more F at 3.10 Å]", "B": "2 O at 1.43 Å and 2 F at 1.44 and 1.45 Å", "O": "2 B at 1.43 Å (122° apart) and 1 Pb at 2.60 Å", "F1": "1 B at 1.44 Å and 2 Pb at 2.66 and 2.89 Å", "F2": "4 Pb at 2.39 to 2.73 Å", "F3": "1 B at 1.45 Å and 2 Pb at 2.69 and 2.83 Å"}, "shortest_distances_of_other_pairs_Å": {"Pb–Pb": 3.87}, "lowest_mixture_of_other_formulas": [{"formula": "PbB2O3F2", "space_group": "P31m", "share_of_atoms": 0.444, "formation_energy_eV_per_atom": -2.641, "structure_is_from": "our own calculations"}, {"formula": "Pb(BF4)2", "space_group": "C2/m", "share_of_atoms": 0.306, "formation_energy_eV_per_atom": -3.021, "structure_is_from": "our own calculations"}, {"formula": "PbF2", "space_group": "Pnma", "share_of_atoms": 0.25, "formation_energy_eV_per_atom": -2.591, "structure_is_from": "the Materials Project"}], "energy_above_that_mixture_meV_per_atom": -14}, "structure": {"cell": {"a": 4.435, "b": 14.472, "c": 4.359, "beta": 91.77}, "sites": [["Pb", "4e", 0.2063, 0.0913, 0.2546], ["B", "4e", 0.2902, 0.708, 0.6833], ["O", "4e", 0.2045, 0.7151, 0.3661], ["F", "4e", 0.1688, 0.6222, 0.791], ["F", "4e", 0.2497, 0.5034, 0.2719], ["F", "4e", 0.3856, 0.1947, 0.7809]], "relaxed_in": "r²SCAN+rVV10", "before_relaxation": {"source": "a guess, made by putting other elements into another crystal's structure, and relaxing or resizing it with learned potentials", "space_group": "P2_1/c", "cell": {"a": 4.543, "b": 14.886, "c": 4.329, "beta": 91.84}, "sites": [["Pb", "4e", 0.1994, 0.091, 0.2524], ["B", "4e", 0.2697, 0.7084, 0.6799], ["O", "4e", 0.189, 0.716, 0.3601], ["F", "4e", 0.1358, 0.6259, 0.7827], ["F", "4e", 0.2428, 0.5063, 0.2669], ["F", "4e", 0.418, 0.191, 0.7759]]}}, "notes_on_the_results": {"notes": ["Through its 1 O and 8 F, Pb shares faces with 2 Pb, edges with 4 Pb and 1 B, and corners with 2 Pb and 4 B. Through its 2 O and 2 F, B shares an edge with 1 Pb, and corners with 4 Pb and 2 B (B–O–B 122°).", "No moments survive from a start with parallel spins.", "The band gap is indirect, from a point near k = (0.33, 0, 0.25) to Γ. The least direct gap lies at Γ. Here k is in the reciprocal axes of the conventional cell."]}, "run_times": {"relaxation_and_ground_state": ["The learned potential PET-MAD, first guess at the structure, which DFT may not use (24 atoms): 14 s on 4 vCPUs (AMD EPYC).", "r²SCAN+rVV10 single point (24 atoms, 32 k-points, spin-polarised): 11 s on 16 vCPUs (Intel Xeon).", "r²SCAN+rVV10 single point (24 atoms, 24 k-points): 18 s on 4 vCPUs (Intel Xeon).", "r²SCAN+rVV10 relaxation, 2 runs (24 atoms): 15 s (140 k-points, 2 steps) and 28 s (32 k-points, 9 steps) on 16 vCPUs (Intel Xeon).", "r²SCAN+rVV10 single point with band energies, 3 runs (24 atoms, 32 k-points): from 8 s (bands at 21 k-points) to 15 s (bands at 100 k-points) on 16 vCPUs (Intel Xeon), summing to 31 s.", "r²SCAN+rVV10+SOC single point with band energies, 2 runs (24 atoms, 24 k-points): 17 s (with a search for the band edges over many further k-points) and 30 s (bands at 13 k-points) on 16 vCPUs (Intel Xeon).", "Together these used 37 vCPU-minutes."]}}